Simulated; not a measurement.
{"material": "amorphous Si₉₁Ti₉ oxynitride with 5% N", "family": "silicate, aluminate and oxynitride glasses", "design": {"Al": 0, "Mg": 0, "Sr": 0, "La": 0, "Y": 0, "Sc": 0, "Ta": 0, "Ti": 9, "nitrogen": 5}, "nominal_atomic_percent": {"Si": 30.84, "Ti": 3.05, "O": 62.81, "N": 3.31}, "method": "A learned potential (a NEP fitted to r²SCAN) cooled 16 melts of about 400 atoms from 4089 K at 7 K/ps in LAMMPS. Anions were kept from pairing in the melts, and any percentage of N in the name is of the anions. The densities and neighbours are the potential's, at 300 K, over the 16 that stayed amorphous. The mean coordination counts the anions around a cation, which lie within 2.1 Å of Si and 2.55 Å of Ti, or 0.1 Å more for nitrogen. The neighbours are counted in the same way. The rest are means over small cells, which the potential quenched faster. r²SCAN in the DFT code relaxed the atoms without spin, in a cell whose volume the potential had set, and HSE06 was run on the result. A gap lies between a cell's highest filled and lowest empty levels at Γ, so tail and defect states count. The formation energy is from the elements' crystals and O₂ and N₂ molecules, with no correction. The quench is many orders of magnitude faster than any real melt's, and the glass has no hydrogen or pores, so a deposited film may be denser or lighter. This composition may crystallise, unmix or lose nitrogen when it is really melted.", "check_against_measurements": {"summary": "This method's density was compared with 56 measurements on bulk silicate, aluminate and oxynitride glasses, of which 23 were new after the potential's last refit. It was 4% low on average and 11% low at worst, in the only glass with Ta, and a change between two glasses was off by 3.7% (root mean square). Only one glass had Ti, and every one with nitrogen also had Mg, Sr, Sc, Y or La. The number density is the same quantity over the known mean mass, so it has the same errors. No deposited film was compared, and nor was any gap, formation energy or coordination number.", "properties": {"density": {"bar": "met", "least_change_taken_as_resolved": "8%"}, "number density": {"bar": "met", "least_change_taken_as_resolved": "8%"}}}, "density_g_per_cm3": {"mean": 2.297, "standard_error": 0.01}, "atoms_per_nm3": {"mean": 67.062, "standard_error": 0.286}, "mean_coordination": {"mean": 4.02, "standard_error": 0.003}, "formation_energy_ev_per_atom": {"mean": -2.813, "standard_error": 0.019}, "r2scan_gap_ev": {"mean": 3.266, "standard_error": 0.391}, "hse06_gap_ev": {"mean": 4.478, "standard_error": 0.415}, "each_glass_density_g_per_cm3": [2.297, 2.291, 2.33, 2.27, 2.233, 2.308, 2.315, 2.311, 2.253, 2.365, 2.358, 2.326, 2.271, 2.306, 2.229, 2.295], "neighbours": {"Si": {"O": {"number": 3.728, "distance_angstrom": 1.626}, "N": {"number": 0.272, "distance_angstrom": 1.727}}, "Ti": {"O": {"number": 3.785, "distance_angstrom": 1.86}, "N": {"number": 0.446, "distance_angstrom": 1.982}}}, "small_cells": {"asked": 6, "relaxed": 6, "with_hse06": 6, "whose_relaxation_ended_early": 0, "with_crystalline_order": 0}, "run_times": ["a learned potential's quench at 7 K/ps in LAMMPS, 4 melts to a run, 4 runs (399 to 401 atoms): 3,253 to 3,316 s each on 4 vCPUs (AMD EPYC).", "a learned potential's quench of 6 small cells in LAMMPS (80 atoms): 180 s on 4 vCPUs (AMD EPYC).", "r²SCAN relaxation, 6 runs (77 to 82 atoms): 18 to 106 s each on 16 vCPUs (AMD EPYC, Intel Xeon).", "r²SCAN single point, 6 runs (77 to 82 atoms): 5 to 15 s each on 16 vCPUs (AMD EPYC, Intel Xeon).", "HSE06 single point, 6 runs (77 to 82 atoms): 19 to 33 s each on 16 vCPUs (AMD EPYC, Intel Xeon)."]}